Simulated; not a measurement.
{"formula": "C10H14B2Cl4N2O4Pd", "space_group": "P-1", "property": "effective masses", "method": {"name": "r²SCAN+rVV10 without spin–orbit coupling or phonons, as the bare bands' conductivity masses, averaged over each edge's carriers at 300 K", "program": "The DFT code and BoltzTraP2 26.3.1"}, "notes": ["A carrier's mass is the harmonic mean over directions.", "The distance to the next band is the least at one k-point, among the states within 0.1 eV of the edge.", "Values are capped at 50 mₑ. A heavier mass is only rough, and the interpolation's noise can make it far too light.", "Coordinates of k are in the reciprocal axes of the conventional cell."], "caution": "Some of these results are doubtful; see the notes after them.", "values": {"electron_mass_mₑ": 1.6, "electron_masses_by_direction_mₑ": {"at 7° from c": 0.87, "at 8° from the normal to the bc plane": 1.7, "at 14° from the normal to the ac plane": 6.6}, "electron_density_of_states_mass_mₑ": 1.9, "effective_density_of_conduction_states_at_300_K_per_cm3": 6.4e+19, "conduction_bottom_at": "zone-boundary point k = (0, 0.5, 0)", "distance_to_the_next_conduction_band_eV": 0.64, "hole_mass_mₑ": 13, "hole_masses_by_direction_mₑ": {"along a": 4.7, "at 13° from the normal to the ac plane": "over 50", "at 14° from the normal to the ab plane": "over 50"}, "hole_density_of_states_mass_mₑ": 13, "effective_density_of_valence_states_at_300_K_per_cm3": 1.2e+21, "valence_top_at": "zone-boundary point k = (0.5, 0.5, 0.5)", "distance_to_the_next_valence_band_eV": 0.01}, "structure": {"cell": {"a": 7.804, "b": 7.31, "c": 8.24, "alpha": 62, "beta": 84.47, "gamma": 78.56}, "sites": [["N", "2i", 0.5162, 0.8082, 0.3647], ["H", "2i", 0.0441, 0.6442, 0.5139], ["H", "2i", 0.1076, 0.343, -0.02], ["H", "2i", 0.2836, 0.7276, 0.3531], ["H", "2i", 0.2634, 0.2647, 0.2776], ["H", "2i", 0.2465, 0.1135, 0.6238], ["H", "2i", 0.5269, 0.8735, 0.2241], ["H", "2i", 0.5321, 0.4058, 0.1206], ["Pd", "1a", 0, 0, 0], ["B", "2i", 0.1877, 0.5385, 0.7353], ["C", "2i", 0.3736, 0.7254, 0.4461], ["C", "2i", 0.3503, 0.6455, 0.6344], ["C", "2i", 0.3675, 0.2672, 0.3539], ["C", "2i", 0.3544, 0.1861, 0.5422], ["C", "2i", 0.5166, 0.3482, 0.2671], ["O", "2i", 0.0497, 0.5428, 0.6428], ["O", "2i", 0.2008, 0.4229, 0.9205], ["Cl", "2i", 0.0161, 0.0434, 0.2586], ["Cl", "2i", 0.3006, 0.8903, 0.0042]], "relaxed_in": "r²SCAN+rVV10", "starting_structure": "a measured one from the Crystallography Open Database"}, "ground_state": {"method": "r²SCAN+rVV10", "program": "dft", "energy_above_hull_meV_per_atom": 197, "magnetic_order": "none"}, "notes_on_the_results": {"notes": ["Holes, whose edge lies at the zone-boundary point k = (0.5, 0.5, 0.5): 4.68 mₑ along a, 170 at 13° from the normal to the ac plane and 330 at 14° from the normal to the ab plane, with a harmonic mean of 13.5. Their density-of-states mass, with all bands and valleys, is 13.4 mₑ. At the edge's own wavevector, the next band lies 0.09 eV lower. Among the states within 0.1 eV of the edge, that vertical distance falls to about 0.01 eV.", "The remaining notes are on the crystal's structure and ground state.", "The crystal's relaxation moved far from the starting structure.", "Its cell's a ends 13% longer than in the measured structure from which it began, which is beyond the usual error.", "In our tests on crystals of molecules, so narrow a gap in r²SCAN+rVV10 was typically 25 to 40% narrower than HSE06's."], "on_the_method": {"known_error": "We have no test on crystals of molecules or on bands as narrow as its holes', whose masses depend strongly on the functional, and whose real carriers often hop as small polarons."}}, "run_times": {"this_property": ["r²SCAN+rVV10 single point with band energies, 5 runs (37 atoms, 36 k-points): from 12 s (bands at 76 k-points) to 23 s (bands at 320 k-points) on 16 vCPUs (AMD EPYC), summing to 87 s.", "BoltzTraP2, band interpolation and Boltzmann transport (37 atoms, 5 bands, 593 irreducible k-points): 6 s on 4 vCPUs (AMD EPYC).", "Together these used 24 vCPU-minutes."]}}